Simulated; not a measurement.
{"material": "amorphous Ga₂O₃", "defect": "Ge in place of Ga", "method": "These results are calculated by density functional theory, in the hybrid HSE06 unless a key names another functional. The film is modelled by 6 periodic cells, with no surface, which were chosen from 8 for a low energy and a wide gap. First the learned potential PET-MAD-S 1.6 quenched them from the melt at about 50 K/ps, with springs to keep hot anions from pairing. r²SCAN then aged each by keeping whichever of over 100 local disturbances lowered it, and r²SCAN+rVV10 relaxed it to zero stress. Plain r²SCAN then relaxed its atoms once more. Each site is a random Ga atom of a cell. The film only relaxes about the defect, and isn't melted or annealed with it, so an impurity that was there during growth may be bonded otherwise. Our plane-wave PAW DFT code relaxed each charge at fixed volume and spin, first in r²SCAN (500 eV) from distorted starts and from the neighbouring charges' structures, and then in HSE06 (450 eV) from the best of those, at the k-point (¼, ¼, ¼), with Γ too for the band edges. Spin–orbit coupling and zero-point motion are left out. Charged cells have Kumagai and Oba's correction, and vertical levels that of Gake et al., both in our own code, with the film's dielectric constants from perturbation theory in r²SCAN, at Γ in one to three of its cells.", "known_error": "In our tests, mostly on vacancies, H and main-group guests in oxides and nitrides, a site's thermodynamic level in HSE06 moved by 0.05 eV in VASP at the same structures (root mean square), by 0.2 in a cell four times as large, and by 0.2 with 60% more starts, which moved a mean of six sites by 0.1. Most hardly moved, and a few by 1 eV or more. Those starts moved HSE06's vertical levels by 0.4 eV, and formation energies in both HSE06 and r²SCAN by 0.2, apart from two sites in Si₃N₄. Where we compared them, HSE06's gaps of such cells lay from about 1.5 eV under measured ones (SiO₂ and AlN) to about 1 over (Nb₂O₅), so whether a level near an edge is in a real film's gap isn't settled.", "check_against_measurements": "In HSE06, eleven vertical levels in amorphous oxides were 0.9 eV from measured absorption, photoemission and detrapping energies (root mean square), which misses our bar of 0.6, though an absorption also has the attraction that these leave out. The error in a change was 1.2 eV, against 2.1 for predicting none. HSE06's thermodynamic levels in two silicate glasses failed against redox potentials in melts: under 80% of pairs were in order, and changes were worse than predicting none. A melt compensates each charge and these cells don't, and the errors follow the defect's charge, by about 1 eV for each unit.", "definitions": "A level is the Fermi level at which two relaxed charges are equal in energy, whatever barrier lies between them. A vertical level keeps the atoms of its first charge, and has no attraction between electron and hole. Each method's edges are its own highest filled and lowest empty levels of the same cell with nothing added. They can be tail states, and they and the film's own traps can lie on the miscoordinated atoms that a fast quench leaves. U is the level at which a charge gains an electron less that at which it loses one. It is given only at sites where every carrier is on or beside the defect, and the spin on the Ge changes in both steps with no bond between anions made or broken, so its mean needn't be the difference of the mean levels. A carrier counts as spread if under about half of it lies in a sphere of 15 atoms' volume. So small a cell can't hold a shallow, hydrogen-like state. A state with no unpaired electron is spin-restricted. Each method has its own state of each charge, which is the lowest that it found, except that one with a spread carrier has to be 0.7 eV lower to count, and one with a carrier trapped elsewhere 0.5 eV. Charges that weren't tried can be lower, as the film itself can trap further carriers. A bond is any contact within 0.45 Å of the covalent radii's sum that no third atom bridges at over 80°. Formation energies have the Fermi level at the method's own valence edge, and exchange atoms with Ge and α-Ga. They leave out what the glass itself gained, where undoing the defect shows a gain. If the Ge held all the change, its formal valence would be the charge plus 3. An atom's spin or share is that in its Voronoi cell.", "charges_tried": ["+1", "0", "−1"], "site": "1 of 6", "place_angstrom": [6.22, 7.37, 7.66], "bonds_of_the_Ga_that_was_there_in_r2scan": "O at 1.96, O at 1.96, O at 1.99, O at 1.99, O at 2.02, O at 2.06 Å", "the_host_cells_atoms_by_number_of_bonds_in_r2scan": {"Ga": {"4": 16, "5": 20, "6": 6}, "O": {"2": 1, "3": 50, "4": 12}}, "structure_before_relaxing_made_from_the_r2scan_host": {"lattice_angstrom": [[11.111, 0.098, 0.059], [0.102, 10.433, 0.263], [0.052, 0.265, 10.515]], "positions_angstrom": {"Ga1": [1.2, 8.9, 10.68], "Ga2": [6.72, 6.31, 1.29], "Ga3": [4.69, 10.46, 4.02], "Ga4": [2.4, 1.36, 5.32], "Ga5": [0.75, 6.71, 3.29], "Ga6": [3.93, 7.1, 3.35], "Ga7": [7.64, 6.76, 4.57], "Ga8": [7.87, 10.58, 6.47], "Ga9": [4.87, 10.24, 7.3], "Ga10": [8.64, 5.41, 9.49], "Ga11": [9.61, 8.95, 4.11], "Ga12": [8.02, 1.93, 9.23], "Ga13": [0.39, 2.63, 6.72], "Ga14": [7.77, 4.08, 3.4], "Ga15": [0.97, 6.97, 7.98], "Ga16": [3.79, 9.96, 0.9], "Ga17": [10.51, 0.43, 1.22], "Ga18": [8.23, 3.24, 6.55], "Ga19": [3.12, 8.26, 6.11], "Ga20": [4.16, 3.68, 3.56], "Ga21": [2.59, 4.76, 1.36], "Ga22": [4.3, 7.14, -0.04], "Ga23": [2.93, 4.66, 9.01], "Ga24": [0.08, 9.61, 6.34], "Ga25": [8.02, 1.29, 3.11], "Ga26": [6.53, 9.09, 2.54], "Ga27": [5.93, 2.19, 5.08], "Ga28": [11.17, 5.56, 0.23], "Ga29": [2.01, 1.66, 2.13], "Ga30": [10.14, 5.52, 5.84], "Ga31": [9.03, 7.78, 7.33], "Ga32": [10.0, 10.26, 9.36], "Ga33": [2.04, 0.91, 8.44], "Ga34": [4.84, 1.81, 9.4], "Ga35": [6.63, 9.51, 9.96], "Ga36": [2.34, 5.07, 5.67], "Ga37": [6.11, 4.3, 9.17], "Ga38": [0.19, 2.93, 9.98], "Ga39": [1.76, 9.59, 3.54], "Ga40": [5.45, 4.99, 6.27], "Ga41": [9.3, 7.79, 1.32], "O42": [0.67, 5.65, 4.84], "O43": [8.42, 4.74, 5.06], "O44": [9.87, 1.63, 9.94], "O45": [1.35, 1.06, 3.73], "O46": [4.57, 8.45, 7.22], "O47": [9.44, 6.3, 0.33], "O48": [6.98, 5.29, 10.53], "O49": [6.32, 3.35, 6.48], "O50": [10.19, 9.11, 7.94], "O51": [9.38, 10.47, 2.79], "O52": [3.31, 0.21, 2.27], "O53": [7.96, 6.62, 8.27], "O54": [5.05, 6.97, 1.65], "O55": [0.92, 10.22, 9.39], "O56": [5.86, 0.36, 5.68], "O57": [6.41, 2.52, 10.02], "O58": [6.35, 0.44, 2.95], "O59": [6.27, 6.57, 5.77], "O60": [1.62, 4.32, 10.32], "O61": [8.36, 1.51, 7.41], "O62": [7.78, 8.47, 3.81], "O63": [10.22, 7.58, 2.89], "O64": [8.16, 10.44, 9.82], "O65": [10.25, 4.5, 9.85], "O66": [0.38, 8.89, 4.62], "O67": [3.64, 5.74, 10.38], "O68": [8.52, 2.85, 2.34], "O69": [0.92, 5.52, 1.83], "O70": [4.03, 4.3, 5.38], "O71": [4.33, 3.49, 8.84], "O72": [3.28, 6.74, 5.17], "O73": [3.1, 8.75, 10.64], "O74": [2.18, 5.53, 7.55], "O75": [7.44, 8.9, 7.27], "O76": [5.54, 0.32, 8.58], "O77": [3.28, 0.93, 7.07], "O78": [2.23, 7.81, 2.95], "O79": [1.09, 9.78, 1.73], "O80": [7.93, 3.86, 8.5], "O81": [5.6, 9.77, 0.94], "O82": [10.49, 6.39, 7.51], "O83": [9.42, 10.05, 5.62], "O84": [0.97, 7.19, 9.83], "O85": [3.13, 3.08, 2.04], "O86": [3.21, 1.14, 9.99], "O87": [0.48, 1.89, 1.13], "O88": [9.24, 7.21, 5.5], "O89": [3.11, 9.82, 5.07], "O90": [5.81, 7.92, 9.49], "O91": [5.99, 3.47, 3.66], "O92": [4.11, 1.82, 4.41], "O93": [7.49, 8.07, 1.14], "O94": [7.46, 5.83, 2.9], "O95": [3.5, 5.32, 2.93], "O96": [1.15, 2.55, 8.43], "O97": [0.75, 0.82, 6.42], "O98": [10.28, 9.09, 0.47], "O99": [5.37, 5.64, 8.01], "O100": [1.76, 3.19, 5.65], "O101": [7.83, 1.84, 4.92], "O102": [1.56, 8.43, 7.06], "O103": [5.03, 8.63, 3.61], "O104": [10.06, 3.75, 6.6], "Ge105": [6.22, 7.37, 7.66]}}, "gap_in_hse06_ev": 3.86, "gap_in_r2scan_ev": 2.68, "levels": [{"charges": "+1/0", "above_valence_edge_in_hse06_ev": 4.56, "below_conduction_edge_in_hse06_ev": -0.7, "above_valence_edge_in_r2scan_ev": 3.57, "notes_on_hse06": ["Here it lies above the conduction edge, so charge 0 is at best metastable."]}, {"charges": "0/−1", "above_valence_edge_in_hse06_ev": 3.64, "below_conduction_edge_in_hse06_ev": 0.23, "above_valence_edge_in_r2scan_ev": 2.79, "notes_on_hse06": ["Here neither charge is the lowest anywhere in the gap."]}, {"charges": "+1/−1", "above_valence_edge_in_hse06_ev": 4.1, "below_conduction_edge_in_hse06_ev": -0.23, "above_valence_edge_in_r2scan_ev": 3.18, "notes_on_hse06": ["Here it lies above the conduction edge, so charge −1 is at best metastable."]}], "vertical_levels": [{"from_charge": "0", "to_charge": "+1", "above_valence_edge_in_hse06_ev": 2.37, "below_conduction_edge_in_hse06_ev": 1.49}, {"from_charge": "−1", "to_charge": "0", "above_valence_edge_in_hse06_ev": 2.14, "below_conduction_edge_in_hse06_ev": 1.72}], "u_by_charge_in_hse06_ev": {"0": -0.93}, "states_in_hse06": [{"charge": "+1", "unpaired_electrons": 0, "lowest_of_the_charges_tried_at_fermi_levels": "throughout the gap", "formation_energy_in_r2scan_ev": -1.06, "correction_included_in_hse06_ev": 0.19, "bonds_of_the_added_Ge": "O at 1.88, O at 1.88, O at 1.90, O at 1.91, O at 1.96, O at 1.97 Å", "unpaired_electrons_tried_in_either_method": [0], "starts": {"HSE06": 1, "r²SCAN": 7}, "largest_force_ev_per_angstrom": 0.025}, {"charge": "0", "unpaired_electrons": 1, "carriers": "on or beside the defect", "formation_energy_in_r2scan_ev": 2.51, "bonds_of_the_added_Ge": "O at 1.85, O at 1.92, O at 1.94, O at 1.99, O at 2.07 Å", "atoms_with_most_spin": [{"atom": "Ge105", "spin": 0.4}, {"atom": "O75", "spin": 0.12, "from_the_added_atom_angstrom": 2.0, "bonds": "Ga at 1.94, Ga at 1.97, Ge at 1.99 Å"}, {"atom": "O99", "spin": 0.12, "from_the_added_atom_angstrom": 1.9, "bonds": "Ga at 1.88, Ge at 1.92, Ga at 1.96 Å"}], "other_minima": [{"uncorrected_energy_over_this_in_hse06_ev": -0.35, "unpaired_electrons": 1, "carriers": "some spread over the cell"}], "unpaired_electrons_tried_in_either_method": [1], "starts": {"HSE06": 2, "r²SCAN": 10}, "largest_force_ev_per_angstrom": 0.02, "relaxed_positions_of_atoms_that_moved_over_0.15_angstrom": {"Ga6": [4.15, 6.98, 3.61], "Ga7": [7.61, 6.67, 4.4], "Ga17": [10.59, 0.31, 1.32], "Ga40": [5.4, 5.05, 6.05], "O59": [5.86, 6.27, 4.76], "O72": [3.28, 6.67, 5.35], "O75": [7.43, 9.0, 7.42], "O78": [2.36, 7.75, 3.14], "O79": [1.14, 9.63, 1.79], "O88": [9.09, 7.16, 5.5], "O94": [7.75, 5.76, 2.7], "O99": [5.46, 5.68, 7.82]}}, {"charge": "−1", "unpaired_electrons": 0, "carriers": "on or beside the defect", "formation_energy_in_r2scan_ev": 5.29, "correction_included_in_hse06_ev": 0.1, "bonds_of_the_added_Ge": "O at 1.92, O at 1.95, O at 2.01, O at 2.29 Å", "other_minima": [{"uncorrected_energy_over_this_in_hse06_ev": 1.09, "unpaired_electrons": 2, "carriers": "some away from the defect"}], "unpaired_electrons_tried_in_either_method": [0, 2], "starts": {"HSE06": 2, "r²SCAN": 28}, "largest_force_ev_per_angstrom": 0.038, "relaxed_positions_of_atoms_that_moved_over_0.15_angstrom": {"Ga6": [4.15, 6.98, 3.59], "Ga7": [7.52, 6.78, 4.42], "Ga26": [6.51, 9.08, 2.37], "Ga35": [6.69, 9.54, 9.62], "Ga40": [5.39, 5.02, 6.07], "O46": [4.25, 8.62, 7.44], "O59": [5.81, 6.2, 4.7], "O64": [8.18, 10.54, 9.94], "O70": [3.91, 4.2, 5.38], "O72": [3.26, 6.69, 5.35], "O75": [7.51, 9.19, 7.67], "O76": [5.56, 0.45, 8.45], "O78": [2.33, 7.76, 3.14], "O81": [5.63, 9.69, 0.74], "O83": [9.33, 9.89, 5.7], "O88": [9.0, 7.16, 5.54], "O94": [7.76, 5.79, 2.77], "O99": [5.41, 5.54, 7.87]}}]}